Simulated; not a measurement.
{"formula": "CaIn15Sn4", "space_group": "P4/mmm", "property": "electric field gradients and quadrupole couplings", "method": {"name": "r²SCAN", "program": "dft", "known_error": "In our tests on 74 crystals, 83 quadrupole couplings of various elements lay typically 10% from the measured ones, and within 25% four times in five, though small ones can be far off."}, "notes": ["Spin–orbit coupling is left out, which can move the gradients at and beside In and Sn. In our tests it moved some heavy elements' by next to nothing, and Bi's in Bi₂Se₃ by over half.", "The remaining notes are on the crystal's structure and ground state.", "r²SCAN puts grey tin, the reference for Sn, about 0.1 eV per atom too far below white tin, the metal (against the real difference in Mehl et al., arXiv:2010.07168). So a metal's formation energy can be about 0.1 eV too high for each Sn atom, as our fit to measured intermetallics also finds, with a wide scatter. That changes its energy above the hull only where elemental Sn is a competing phase."], "caution": "Some of these results are doubtful; see the notes after them.", "values": {"sites": null}, "structure": {"cell": {"a": 4.834, "c": 22.795}, "sites": [["Ca", "1a", 0, 0, 0], ["In", "1c", 0.5, 0.5, 0], ["In", "2e", 0, 0.5, 0.5], ["In", "2h", 0.5, 0.5, 0.204], ["In", "2h", 0.5, 0.5, 0.4022], ["In", "4i", 0, 0.5, 0.1002], ["In", "4i", 0, 0.5, 0.3001], ["Sn", "2g", 0, 0, 0.1894], ["Sn", "2g", 0, 0, 0.3971]], "relaxed_in": "r²SCAN", "starting_structure": "a calculated one from the Alexandria database"}, "ground_state": {"method": "r²SCAN", "program": "dft", "energy_above_hull_meV_per_atom": 61, "magnetic_order": "none"}, "notes_on_the_results": {"notes": ["The gradients are for atoms at rest. Vzz is the tensor's principal value of largest size, in 10²¹ V/m², and η its asymmetry. C_Q is the size of eQVzz/h, for ¹¹⁵In, which has spin 9/2 and Q = +772 mb (Stone, IAEA, INDC(NDS)-0833, 2021). A site's number counts its element's sites in the structure's order. None is given as a value, since a gradient at In didn't settle.", "At In1, Vzz = +7.44 along c and η = 0, so ¹¹⁵In has C_Q = 139 MHz and its highest NQR line at 23.2 MHz. A coarser mesh of k-points changes it by 5%.", "The gradient at In2 didn't settle, since its Vzz of about +1.08 changes by 0.30 on a coarser mesh of k-points.", "At In3, Vzz = −3.10 along c and η = 0, so ¹¹⁵In has C_Q = 57.9 MHz and its highest NQR line at 9.64 MHz.", "The gradient at In4 didn't settle, since its Vzz of about −0.65 changes by 0.46 on a coarser mesh of k-points.", "At In5, Vzz = +6.10 at right angles to c and η = 0.01, so ¹¹⁵In has C_Q = 114 MHz and its highest NQR line at 19.0 MHz. A coarser mesh of k-points changes it by 5%.", "At In6, Vzz = −1.05 along c and η = 0.36, so ¹¹⁵In has C_Q = 19.6 MHz and its highest NQR line at 3.23 MHz. A coarser mesh of k-points changes it by 13%.", "By Löwdin's projections, In1's p orbital along the axis of Vzz holds 0.57 electrons, and the two across it 0.71 each on average; In3's p orbital along the axis of Vzz holds 0.58 electrons, and the two across it 0.55 each on average; In5's p orbital along the axis of Vzz holds 0.55 electrons, and the two across it 0.64 each on average. These counts move charge from anions to cations, so they compare only between sites with like neighbours, and to about 0.03 electron. In our tests an imbalance of under 0.2 electron followed the gradient poorly.", "Vzz at other sites: Ca +0.39, Sn1 +1.55, Sn2 −1.58.", "At another element's site that isn't called unsure, a coarser mesh of k-points may change the gradient by up to a quarter, or by 0.04 × 10²¹ V/m² where it is small."]}, "run_times": {"this_property": ["r²SCAN single point with electric field gradients, 2 runs (20 atoms): 27 s (200 k-points) and 43 s (507 k-points) on 16 vCPUs (Intel Xeon).", "r²SCAN single point (20 atoms, 392 k-points): 65 s on 16 vCPUs (Intel Xeon).", "Together these used 36 vCPU-minutes."]}}